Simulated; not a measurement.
{"fragment": "HF", "formula": "HF", "covered_by": "F*, 12 in the cell, or 9.7 a nm²", "face": "tetragonal MoSi₂(112)", "about": "Part of a network of reactions for the thermal atomic layer deposition of MoSi2 on itself. The slab was cut from the crystal at rev-vdW-DF2's lattice (a = 3.215, c = 7.867 Å), and is 8.3 Å thick, with its lowest 57% of atoms held and Si outermost. In rev-vdW-DF2 it had the lowest surface energy of 19 endings of 9 low-index faces that aren't polar, each in its smallest cell, at chemical potentials midway between those of the film's equilibria with its two neighbouring solids. In rev-vdW-DF2's tests of this slab with Cl, CO and an adatom, a finer k-mesh than the energies' moved an energy of adsorption by up to 0.02 eV (1.8%), a wider cell (where the site was the same) by 0.03 eV (2.3%), and more held layers by 0.09 eV (7.4%), where the percentages are of those energies' mean size. Its outer atoms shift off their symmetric places, in patterns that lie within 0.02 eV a cell of one another. The film is taken to be this form of the crystal, though it may grow in another, or be amorphous.", "method": "Plane-wave PAW DFT in our DFT code. rev-vdW-DF2 made the structures and vibrations, from starts that learned potentials proposed, and r²SCAN+rVV10, optB88-vdW and RPBE are single points on those structures. optB88-vdW is close kin to rev-vdW-DF2, so their agreement shows little. RPBE has no dispersion, so it binds large fragments too weakly, to the slab and to each other. A star marks what is adsorbed. Energies are electronic, with no zero-point energy unless they say so. PET-MAD ran with D3 dispersion. The slab is Mo24Si60, with its lowest 48 atoms held, in a cell of 1.24 nm² by 25 Å, with a dipole correction. Its k-mesh is 2×2 shifted for structures and 3×3 for energies, which are extrapolated from a Gaussian smearing of 0.2 eV. Each energy had a search for lower electronic states. rev-vdW-DF2's also tested for a magnet, and the other methods have spin only where it found one. In a bond or a structure the slab's atoms are marked (s) and the layer's (l), and z is from the slab's highest atom under the layer alone. Atoms count as bonded within 1.22 times the sum of their covalent radii plus 0.1 Å, and hollows of different stacking aren't told apart. Wavenumbers are with the slab held still, so by the reduced mass the stretch of a bond to one of its atoms is too low, by up to about half where that atom is much the lighter. The layer is held still too, so the stretch of a heavy atom's bond to one of its light atoms can be several times too low. The layer's copies are spectators, and whatever the equation names is added to them. Every structure has that same count, which stay whole on the slab but are arranged anew, and its energy is taken against the layer alone, as its own search arranged it, which needn't be the lowest way. What is added can squeeze the spectators into the rest of a small cell, which can cost more than on a wide face at this coverage. Only a metal atom that is added, bare or in a complex, may bond to spectators, and not if one of its ligands is their like. Any other bond to one counts as another species, and so as another step. Whether such a layer would form, or last at a process's temperature, isn't tested here.", "the_layer_alone_in_rev-vdW-DF2": {"copies_by_their_bonds": {"F to 1 Si": 8, "F to 1 Mo and 1 Si": 3, "F to 2 Si": 1}, "it_rebuilds_the_face": "It moves atoms of the slab by up to about 1.6 Å."}, "known_errors": ["Against 9 binding energies of H, O and small molecules on Ru, Rh and Ir, derived from measurements, the mean absolute error was 0.33 eV (29% of the mean size) in rev-vdW-DF2, 0.49 (43%) in r²SCAN+rVV10, 0.33 (29%) in optB88-vdW and 0.29 (25%) in RPBE. In rev-vdW-DF2, all of them were too strong. RPBE's error is mostly that of NH₃ and two alkanes, which it binds too weakly or not at all. In rev-vdW-DF2, 7 differences between them of over 0.2 eV (0.61 on average) were 25% off, and 100% had the right sign. So rev-vdW-DF2 missed our pass mark (0.2 eV and 25%, with differences under 50% off and 85% right in sign). Trends between faces are barely tested. No measured case had a halogen, a precursor or a large ligand, or was on Mo or a compound.", "That check is of clean faces. Among spectators only two values were checked, water's binding among O on Ru and CO's barrier to burning among O on Rh (with 0.44 of a layer, against the measured 0.5), and the mean absolute error was 0.18 eV (20% of the mean size) in rev-vdW-DF2, 0.33 (37%) in r²SCAN+rVV10, 0.18 (21%) in optB88-vdW and 0.27 (30%) in RPBE. These are too few for a pass.", "A lower arrangement may exist. A fragment that is no step's reactant has seldom had such a start.", "Of 161 random states and tops on covered faces, a search twice as long from another seed found one lower by over 0.1 eV for 29 (18%), by 1.12 eV at most, and only a higher one for 25. It found one for 1 of the 2 that had none.", "In 14 random cases with no spin in the narrower cells, VASP's r²SCAN+rVV10 gave the saddles' heights over their two ends within 0.008 eV of this program's on average (1.0% of their mean size), and 0.04 eV at worst."], "search": "The learned potential PET-MAD relaxed 124 starts, and then 64 changes to the lowest. Some were set aside, as a spectator rose out of contact with the slab (5 starts); it bonded to a spectator (4 starts); one of the slab's atoms left its site (3 starts). Another learned potential relaxed the lowest again. DFT relaxed 5 of the proposed structures.", "reaction": "HF(g) → HF*", "its_energy_eV": {"covered": {"rev-vdW-DF2": -0.32, "r²SCAN+rVV10": -0.37, "optB88-vdW": -0.35, "RPBE": -0.07, "range": "0.30 eV, 108% of their mean size (0.05 eV without RPBE)", "signs": "agree"}, "clean": {"rev-vdW-DF2": -0.26, "r²SCAN+rVV10": -0.3, "optB88-vdW": -0.28, "RPBE": -0.09}}, "rise_from_the_clean_face_eV": {"rev-vdW-DF2": -0.06, "r²SCAN+rVV10": -0.06, "optB88-vdW": -0.07, "RPBE": 0.02, "range": "0.09 eV, of values near zero (0.01 eV without RPBE)", "signs": "too near zero to tell"}, "in_rev-vdW-DF2": {"bonded": "no bond to the slab", "bonded_on_the_clean_face": "no bond to the slab", "bonds_to_the_slab_Å": "none, and the nearest contact is 2.75 Å", "own_bonds_Å": {"F1–H2": 0.95}, "bader_charge_e": -0.01, "bader_charges_e": {"F1": -0.72, "H2": 0.72}, "work_function_eV": {"the_layer_alone": 6.27, "with_it": 6.17}, "wavenumbers_cm-1": "61 86 120 443 543 3686", "to_the_nearest_spectators_Å": ["H2–F(l) 1.86", "F1–F(l) 3.12", "F1–F(l) 3.22"], "structure_Å": "F1 0.00 0.00 1.15; H2 0.92 -0.12 1.34; F(l) 2.67 -0.14 0.72; F(l) -0.45 3.06 0.73; F(l) -2.49 -1.70 0.00"}, "notes_on_the_results": {"doubts": ["HF*, with the layer, moves an atom of the slab by about 1.59 Å, so it doesn't simply lie on the face as that was cut."]}, "run_times": ["a search for a fragment's layers with the learned potential PET-MAD (113 atoms): 2,383 s on 16 vCPUs (AMD EPYC).", "anneals by molecular dynamics, and relaxations with a learned potential, and not DFT (96 atoms): 78 s on one shared H100.", "relaxations with a learned potential, and not DFT, 2 runs (96 to 98 atoms): 2 s each on one shared H100.", "rev-vdW-DF2 relaxation of a slab in our DFT code, 9 runs (96 to 98 atoms): 76 to 190 s each on 16 vCPUs (AMD EPYC).", "rev-vdW-DF2 single point on a slab in our DFT code, with a search for lower electronic states, 3 runs (96 to 98 atoms): 21 to 461 s each on 16 vCPUs (AMD EPYC, Intel Xeon).", "a search for a fragment's poses with the learned potential PET-MAD (86 atoms): 146 s on 16 vCPUs (AMD EPYC).", "a search for a fragment's poses among spectators with the learned potential PET-MAD (98 atoms): 814 s on 16 vCPUs (AMD EPYC).", "r²SCAN+rVV10 single point on a slab in our DFT code, with a search for lower electronic states, 2 runs (96 to 98 atoms): 116 to 201 s each on 16 vCPUs (AMD EPYC, Intel Xeon).", "optB88-vdW single point on a slab in our DFT code, with a search for lower electronic states, 2 runs (96 to 98 atoms): 35 to 54 s each on 16 vCPUs (AMD EPYC).", "RPBE single point on a slab in our DFT code, with a search for lower electronic states, 2 runs (96 to 98 atoms): 26 to 41 s each on 16 vCPUs (AMD EPYC).", "rev-vdW-DF2 force constants of an adsorbate by finite differences in our DFT code (98 atoms): 547 s on 16 vCPUs (Intel Xeon)."]}